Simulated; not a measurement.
{"formula": "CrF5", "space_group": "C2/c", "property": "band gap", "method": {"name": "HSE06, without phonons or spin–orbit coupling", "program": "dft", "known_error": "In our tests on 44 magnetic insulators of 3d metals, HSE06 missed the measured gap, mostly an edge of absorption, by 0.7 eV on average, and was usually too wide."}, "notes": ["The least direct gap is taken within one spin.", "HSE06's band edges were sought on its k-mesh, at points where the ground state's bands lie at or near their edges, and where its own levels pointed to a narrower gap. So a place that symmetry doesn't fix is usually taken from those bands, and is only rough.", "Coordinates of k are in the reciprocal axes of the conventional cell.", "The remaining notes are on the crystal's structure and ground state.", "r²SCAN+U+rVV10 can choose the wrong magnetic order, or give one to a crystal that really has none."], "caution": "The crystal's structure or ground state is in some doubt; see the notes after the results.", "structure": {"cell": {"a": 9.223, "b": 4.767, "c": 6.982, "beta": 112.02}, "sites": [["Cr", "4a", 0, 0, 0], ["F", "4e", 0, 0.1537, 0.25], ["F", "8f", 0.0924, 0.2985, 0.9626], ["F", "8f", 0.181, 0.1454, 0.6306]], "relaxed_in": "r²SCAN+U+rVV10 (U = 1 eV on Cr)", "starting_structure": "a calculated one from the Materials Project"}, "values": {"band_gap_eV": 2.42, "gap_type": "indirect", "valence_top_at": "near k = (0, 0.65, 0)", "conduction_bottom_at": "Γ", "least_direct_gap_eV": 2.48, "least_direct_gap_at": "zone-boundary point k = (0.5, 0.5, 0)", "sizes_of_the_largest_moments_within_atomic_spheres_μB": {"Cr": 0.82}}, "ground_state": {"method": "r²SCAN+U+rVV10", "program": "dft", "energy_above_hull_meV_per_atom": 53, "band_gap_eV": 0.71, "magnetic_order": "ferromagnetic"}, "notes_on_the_results": {"notes": ["Both edges belong to the majority spin.", "The remaining notes are on the crystal's structure and ground state.", "The crystal's relaxation moved far from the starting structure.", "The crystal lies 53 meV per atom above another structure of this formula, one from the Materials Project in space group Pbcm."]}, "run_times": {"this_property": ["HSE06 single point with band energies (12 atoms, 75 k-points, bands at 6 k-points, spin-polarised): 2.0 min on 16 vCPUs (Intel Xeon)."]}}